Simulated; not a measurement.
{"formula": "Zr5Ge3", "space_group": "P6_3/mcm", "property": "core-level binding energy in X-ray photoemission", "of": {"line": "Ge 3d5/2"}, "method": {"name": "HSE06 without the valence electrons' spin–orbit coupling, with a core electron lifted to the Fermi level on one atom in a supercell of 64 atoms, and the valence electrons relaxed (ΔSCF)", "program": "dft", "known_error": "In our tests without moments, this calculation in HSE06 put 15 measured lines of elements past Ti too low by 0.4 to 2.8 eV, so only differences between one element's crystals should be set against measurements."}, "notes": ["The energies are the calculation's own, with no measured line to set their scale. In the supercell, the DFT code's search for a lower state of the electrons was off. Satellites, vibrations and surfaces are left out."], "structure": {"cell": {"a": 8.081, "c": 5.617}, "sites": [["Zr", "4d", "1/3", "2/3", 0], ["Zr", "6g", 0.2544, 0, 0.25], ["Ge", "6g", 0.6125, 0, 0.25]], "relaxed_in": "r²SCAN", "starting_structure": "a calculated one from the Materials Project"}, "values": {"binding_energy_from_the_fermi_level_eV": 28.25, "counted_from": "the Fermi level"}, "ground_state": {"method": "r²SCAN", "program": "dft", "energy_above_hull_meV_per_atom": 0, "magnetic_order": "none"}, "notes_on_the_results": {"notes": ["The same calculation in plain r²SCAN gives 29.04 eV. Part of that difference is the core's own, and alike in all of the element's crystals."]}, "run_times": {"this_property": ["HSE06 single point (16 atoms, 96 k-points): 7.3 min on 16 vCPUs (AMD EPYC).", "HSE06 ΔSCF core-level binding energy from a ground state and a spin-polarised core-hole run (64 atoms, 24 k-points): 2.2 h on 32 vCPUs (Intel Xeon).", "r²SCAN single point (16 atoms, 96 k-points): 19 s on 4 vCPUs (AMD EPYC).", "r²SCAN ΔSCF core-level binding energy from a ground state and a spin-polarised core-hole run (64 atoms, 24 k-points): 3.7 min on 16 vCPUs (AMD EPYC).", "Together these used 74 vCPU-hours."]}}